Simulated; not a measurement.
{"formula": "ScIrGa5", "space_group": "P4/mmm", "property": "Bader charges", "method": {"name": "r²SCAN, with Bader's analysis of the density", "program": "our DFT code", "known_error": "In our tests on over 100 crystals, our DFT code's and VASP's mean charges of an element differed by 0.01 e in the median, and by about 0.3 e at most, in perchlorates, where our DFT code's match a calculation with all the electrons."}, "notes": ["Sites are numbered by element in the order of the structure's list, and are given only where an element's atoms differ by 0.05 e or more.", "A Bader charge is not an oxidation state: in a salt it's usually smaller, and in an alloy it also counts how the atoms share the space.", "Our own script averages the atoms' charges, and gives any maximum of the density on a bond between two like atoms of a non-metal or metalloid to those atoms.", "Electrons between the atoms, as in an electride, count as an atom's unless the density has a maximum there.", "The values leave out spin–orbit coupling."], "values": {"mean_charges_e": {"Sc": 1.45, "Ir": -1.47, "Ga": 0.0}, "charges_of_unlike_sites_e": {"Ga1": -0.52, "Ga2": 0.13}, "mean_basin_volumes_Å3": {"Sc": 11.3, "Ir": 22.3, "Ga": 17.1}}, "structure": {"cell": {"a": 4.238, "c": 6.623}, "sites": [["Sc", "1a", 0, 0, 0], ["Ir", "1b", 0, 0, 0.5], ["Ga", "1c", 0.5, 0.5, 0], ["Ga", "4i", 0, 0.5, 0.294]], "relaxed_in": "r²SCAN", "starting_structure": "a calculated one from the Open Quantum Materials Database"}, "ground_state": {"method": "r²SCAN", "program": "our DFT code", "energy_above_hull_meV_per_atom": 0, "magnetic_order": "none"}, "run_times": {"this_property": ["Our DFT code, r²SCAN single point with Bader charges (7 atoms, 720 k-points): 11 s on 4 vCPUs (AMD EPYC)."]}}